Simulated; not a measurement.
{"formula": "AgCoO2", "space_group": "P6_3/mmc", "property": "lattice thermal conductivity", "of": {"temperature_K": 600}, "method": {"name": "the phonons' Boltzmann equation with three-phonon, four-phonon and isotope scattering, and wave-like tunnelling between branches, on forces from r²SCAN+U", "program": "The DFT code, phono3py 4.13 and FourPhonon 1.3, with our own scripts for the force constants", "known_error": "In our test of r²SCAN near 300 K on 44 crystals that are bonded in three dimensions, it lay typically 13% above single crystals' measured values and 50% above polycrystals', and one in ten was off by a factor of 2."}, "notes": ["The crystal is taken as perfectly ordered, and any mixing of its elements on one kind of site, as in a solid solution, would usually lower the conductivity, and greatly if their masses differ widely.", "The conductivity is a mean over directions, for the perfect lattice as it is at 0 K, whether or not that survives to this temperature.", "The force constants were fitted to the forces in 78 randomly displaced supercells, with Born charges found by perturbation theory with r²SCAN+U.", "The strongest bonds set the cubic forces' share, which says little of a loosely held atom.", "The carriers' medians are weighted by the heat that each mode carries, and that of the free path needn't be the product of the other two. These medians follow whichever modes still carry the heat, so more scattering can raise them.", "The carriers' speed along a direction is only its part that way, and the figures that name no direction are of the mean.", "Branches are counted from the lowest at each wavevector.", "The phonons' mesh has 1,445 wavevectors, and a listed mode's share of the heat is that of all its equivalent wavevectors together. The modes nearest Γ also stand for the longer waves that the mesh misses, so their shares, and those of the lowest frequencies, depend on the mesh.", "The grains' walls are taken to scatter every phonon. The values by axis within one grain have the bulk crystal's tunnelling.", "Wavevectors q are in the reciprocal axes of the conventional cell.", "The remaining notes are on the crystal's structure and ground state.", "r²SCAN+U puts Cu's and Ag's filled d levels too high, so such a compound's gap is typically 0.8 to 1.5 eV too narrow, and can close."], "caution": "Some of these results are doubtful; see the notes after them.", "values": {"conductivity_W_per_m_K": 34, "conductivity_by_axis_W_per_m_K": {"a": 42, "b": 42, "c": 19}, "isotopically_pure_conductivity_W_per_m_K": 35, "conductivity_in_100_nm_grains_W_per_m_K": 24, "conductivity_by_axis_within_one_100_nm_grain_W_per_m_K": {"a": 31, "b": 31, "c": 12}, "frequency_below_which_heat_is_carried_in_100_nm_grains_cm-1": {"50%": 182, "90%": 349}, "percent_of_heat_by_the_lowest_three_branches_in_100_nm_grains": 15, "lattice_thermal_diffusivity_mm2_per_s": 9.9, "isochoric_heat_capacity_MJ_per_m3_K": 3.48, "heat_carriers": {"median_free_path_nm": 38, "median_speed_km_per_s": 4.6, "median_lifetime_ps": 7.2, "percent_of_heat_capacity_that_carries_half_the_heat": 4.9}, "heat_carriers_along_the_best_direction": {"median_speed_km_per_s": 3.7, "median_lifetime_ps": 6.9, "percent_of_heat_capacity_that_carries_half_the_heat": 3.0}, "heat_carriers_along_the_worst_direction": {"median_speed_km_per_s": 3.8, "median_lifetime_ps": 11, "percent_of_heat_capacity_that_carries_half_the_heat": 0.66}, "frequency_below_which_heat_is_carried_cm-1": {"50%": 158, "90%": 329}, "percent_of_heat_by_frequency_cm-1": {"0 to 50": 9, "50 to 100": 17, "100 to 150": 20, "150 to 200": 17, "200 to 250": 12, "250 to 300": 9, "300 to 350": 7, "350 to 400": 3, "over 400": 4}, "percent_of_heat_by_branch": {"1": 8, "2": 4, "3": 6, "4": 4, "5": 4, "6": 8, "7 to 24": 65}, "modes_that_carry_the_most_heat": [{"branch": 2, "at": "q = (1/17, 0, 1/5)", "equivalent_wavevectors": 12, "frequency_cm-1": 39, "speed_km_per_s": 4.6, "lifetime_ps": 29, "percent_of_heat": 1.2}, {"branch": 1, "at": "q = (1/17, 0, 0)", "equivalent_wavevectors": 6, "frequency_cm-1": 15, "speed_km_per_s": 2.0, "lifetime_ps": 260, "percent_of_heat": 1.2}, {"branch": 1, "at": "q = (1/17, 1/17, 1/5)", "equivalent_wavevectors": 12, "frequency_cm-1": 46, "speed_km_per_s": 5.5, "lifetime_ps": 24, "percent_of_heat": 1.1}, {"branch": 7, "at": "q = (1/17, 0, 1/5)", "equivalent_wavevectors": 12, "frequency_cm-1": 82, "speed_km_per_s": 5.3, "lifetime_ps": 28, "percent_of_heat": 1.1}, {"branch": 10, "at": "q = (2/17, 1/17, 2/5)", "equivalent_wavevectors": 24, "frequency_cm-1": 184, "speed_km_per_s": 7.3, "lifetime_ps": 7.2, "percent_of_heat": 1.0}, {"branch": 9, "at": "q = (2/17, 1/17, 1/5)", "equivalent_wavevectors": 24, "frequency_cm-1": 186, "speed_km_per_s": 7.2, "lifetime_ps": 6.9, "percent_of_heat": 1.0}, {"branch": 6, "at": "q = (1/17, 0, 2/5)", "equivalent_wavevectors": 12, "frequency_cm-1": 85, "speed_km_per_s": 6.3, "lifetime_ps": 17, "percent_of_heat": 0.9}, {"branch": 9, "at": "q = (2/17, 1/17, 2/5)", "equivalent_wavevectors": 24, "frequency_cm-1": 182, "speed_km_per_s": 7.0, "lifetime_ps": 6.9, "percent_of_heat": 0.9}], "heat_capacity_weighted_anharmonic_linewidth_percent_of_frequency": 0.98, "cubic_forces_at_classical_thermal_displacements_percent_of_harmonic": 20, "four_phonon_percent_of_heat_carrying_phonons_scattering": 13, "tunnelling_percent_of_conductivity": 0}, "structure": {"cell": {"a": 2.867, "c": 12.254}, "sites": [["Ag", "2c", "1/3", "2/3", 0.25], ["Co", "2a", 0, 0, 0], ["O", "4f", "1/3", "2/3", 0.0784]], "relaxed_in": "r²SCAN+U (U = 2.3 eV on Co)", "starting_structure": "a calculated one from the Materials Project"}, "ground_state": {"method": "r²SCAN+U", "program": "dft", "energy_above_hull_meV_per_atom": 0, "magnetic_order": "none"}, "notes_on_the_results": {"notes": ["The conductivity would be 32% higher without four-phonon scattering, and 7% lower in the relaxation-time approximation. The rise without four-phonon scattering is more than those collisions' share suggests, partly since it rests on modes with little other scattering, which are sampled coarsely.", "Our own correction for the longest sound waves, which phono3py's mesh samples poorly, gives 3% of the conductivity.", "By the fitted force constants, the lowest optical mode at Γ is 41 cm⁻¹, moving the atoms mostly perpendicular to c, with 66% of its kinetic energy on Co and 34% on O; and the lowest mode of the waves that double the cell, at A, is 24 cm⁻¹, moving the atoms mostly perpendicular to c, with 44% of its kinetic energy on Ag, 37% on Co and 20% on O. Under 40 cm⁻¹ the fit can be off by tens of cm⁻¹, and can hide a weak instability.", "A separate calculation of its harmonic spectrum, by frozen waves, found no imaginary mode at its own wavevectors."]}, "run_times": {"this_property": ["Drawing of randomly displaced supercells: 1 s on 4 vCPUs (AMD EPYC).", "r²SCAN+U single point, 44 runs: from 11 s (24 atoms, 50 k-points) to 26 s (40 atoms, 24 k-points) on 16 vCPUs (AMD EPYC), summing to 14 min.", "r²SCAN+U single point, 38 runs: from 25 s (24 atoms, 36 k-points) to 56 s (32 atoms, 24 k-points) on 4 vCPUs (AMD EPYC), summing to 24 min.", "r²SCAN+U DFPT permittivity and Born charges with their ground state (8 atoms, 300 k-points, 400-point k-mesh for the field's response in a reduced basis, 784-point k-mesh for the sum of the electric susceptibility): 71 s on 16 vCPUs (AMD EPYC).", "phono3py and FourPhonon, phonon Boltzmann transport with three-phonon scattering and randomly sampled four-phonon processes, after a fit of force constants to given forces (8 atoms, 1,445 three-phonon q-points): 3.1 min on 16 vCPUs (AMD EPYC).", "Together these used 6.5 vCPU-hours."]}}